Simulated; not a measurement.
{"formula": "Cu2GeS3", "space_group": "Cc", "property": "the elastic constants, and the bulk, shear and Young's moduli", "method": {"name": "small strains, starting from the crystal as relaxed in LAK", "program": "VASP 6.6.1", "run_in": "LAK", "as_run": ["VASP strained the relaxed crystal, in LAK."], "in_general": "The cell is strained slightly along each independent direction, its atoms are relaxed, and the elastic constants are read from the stresses, in the ground state's own method and magnetic order. The moduli are Hill's means for a dense polycrystal at 0 K. They say how a perfect crystal gives at first, and nothing of when it yields or breaks. Our DFT code, VASP or ABINIT gives the forces and stresses, and our own scripts fit the constants to them. Outside our DFT code they also relax the atoms, and they correct VASP's stress for its cutoff."}, "notes": ["VASP strained the relaxed crystal, in LAK."], "structure": {"cell": {"a": 6.538, "b": 11.434, "c": 6.554, "beta": 108.89}, "sites": [["Cu", "4a", 0, 0.084, 0], ["Cu", "4a", 0.0011, 0.2501, 0.4924], ["Ge", "4a", 0.0197, 0.4131, 0.0168], ["S", "4a", 0.3827, 0.081, 0.1333], ["S", "4a", 0.38, 0.245, 0.6194], ["S", "4a", 0.3796, 0.4154, 0.1215]], "relaxed_in": "LAK", "starting_structure": "a calculated one from the Materials Project"}, "values": {"bulk_modulus_in_GPa": 74, "shear_modulus_in_GPa": 38, "Young's_modulus_in_GPa": 97}, "notes_on_the_results": {"notes": ["Elastic constants in GPa (atoms relaxed under strains of about 1%, x along a and y in the plane of a and b): C₁₁ = 141, C₁₂ = 46.0, C₁₃ = 39.5, C₂₂ = 131, C₂₃ = 42.4, C₃₃ = 140, C₄₄ = 33.3, C₅₅ = 31.7, C₆₆ = 42.5, C₁₅ = 14.3, C₂₅ = −12.9, C₃₅ = −0.3, C₄₆ = −12.0.", "A polycrystal, by Hill's mean: bulk modulus 74.2 GPa, shear modulus 37.9 GPa, Young's modulus 97.1 GPa, Poisson's ratio 0.28."]}, "run_times": {"this_calculation": ["The learned potential PET-OMat, finite-difference Hessian to precondition DFT's relaxation, 9 runs (12 atoms): 8 to 11 s each on 4 vCPUs (AMD EPYC), summing to 83 s.", "VASP, LAK relaxation in a fixed cell for the elastic constants, 9 runs (12 atoms, 9×9×9 k-mesh): from 35 min (7 steps) to 3.4 h (20 steps) on 32 vCPUs, summing to 15 h.", "VASP, LAK single point for the elastic constants (12 atoms, 9×9×9 k-mesh): 17 min on 16 vCPUs (AMD EPYC).", "Together these used 470 vCPU-hours."]}}